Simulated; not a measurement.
{"formula": "Lu3Al5O12", "space_group": "Ia-3d", "property": "point defect", "of": {"defect": "Zr on Lu's site"}, "method": {"name": "HSE06 supercell at one k-point, with the atoms held where r²SCAN left them after a search in PBEsol, and corrected for its size", "program": "VASP 6.6.1, with our DFT code for the band gap and the permittivities, and pydefect 0.10.1 for the correction", "known_error": "Twenty donors' levels were 0.13 eV from measured ones on average, but the eight deeper than 0.1 eV were 0.3 off and the worst 1.2."}, "notes": ["Charges from +1 to −1 were calculated, in a supercell of 80 atoms whose images lie 10.3 Å apart. There, at one mean-value k-point, away from Γ, VASP relaxed ten defect structures with PBEsol, and then, with r²SCAN, the best at each charge that the defect held. A relaxation stops, often at its first step in the second functional, once it is predicted to gain under 4 meV more in the first or 8 meV in the second, and that gain is counted. One that runs out of steps may have up to 50 meV left. The size correction (after Kumagai and Oba) uses a static permittivity of 11.7.", "Where Zr has a partly filled d or f shell, its levels are less sure, since its structures and spins come from semilocal functionals, and a hybrid too can misplace such a shell.", "Each charge's spin was chosen at a k-point that splits degenerate levels, and in PBEsol unless another came close there, so a higher one may be the true one. Only the nearest neighbours are listed, so longer bonds may be left out.", "The remaining notes are on the crystal's structure and ground state.", "The gap in r²SCAN is typically 20 to 30% too narrow, by our tests."], "caution": "Some of these results are doubtful; see the notes after them.", "values": {"host_band_gap_eV": 6.64, "stable_charges": [1, 0, -1], "transition_levels": [{"charges": "+1/0", "above_valence_band_eV": 5.0, "below_conduction_band_eV": 1.64}, {"charges": "0/-1", "above_valence_band_eV": 6.49, "below_conduction_band_eV": 0.15}]}, "structure": {"cell": {"a": 11.898}, "sites": [["Lu", "24c", 0.125, 0, 0.25], ["Al", "16a", 0, 0, 0], ["Al", "24d", 0.375, 0, 0.25], ["O", "96h", 0.0298, 0.0522, 0.6495]], "relaxed_in": "r²SCAN", "starting_structure": "a calculated one from the Materials Project"}, "ground_state": {"method": "r²SCAN", "program": "our DFT code", "energy_above_hull_meV_per_atom": 0, "magnetic_order": "none"}, "notes_on_the_results": {"notes": ["VASP then ran HSE06 on three of the defect's structures and on the perfect cell, with the atoms held. Those are the states that were stable in r²SCAN or might become so, with any other spin that lay lowest in PBEsol but that neither of the two could hold, and the hybrid hasn't tested any other charge. The valence-band top is the perfect cell's highest level, moved by r²SCAN's step from its k-point to the true top, and the gap of 6.6 eV is HSE06's by our DFT code.", "As the Fermi level rises through the gap, the defect's charge goes from +1 to 0, then −1. (+1/0) lies 5.00 eV above the valence-band top and 1.64 eV below the conduction-band bottom. (0/−1) lies 6.49 eV above the valence-band top and 0.15 eV below the conduction-band bottom.", "Counting from the valence-band top, the study from r²SCAN's energies, in the same gap, has (+1/0) at 5.04 eV; (0/−1) at 6.39 eV.", "At a charge of +1, it has 8 O at 2.19 to 2.32 Å, where Lu had 8 O at 2.28 to 2.40 Å. At a charge of 0, with one unpaired electron and 91% of the atoms' spin on one Zr, it has 8 O at 2.27 to 2.38 Å, where Lu had 8 O at 2.28 to 2.40 Å. At a charge of −1, it has 8 O at 2.31 to 2.42 Å, where Lu had 8 O at 2.28 to 2.40 Å.", "In the study in r²SCAN, the last electron at a charge of −1 is bound hardly more deeply, if at all, than one that traps itself in the perfect crystal, which gains perhaps 0.24 eV with its self-interaction avoided. So it may belong or pass to the host, and that charge may not be stable. HSE06 often makes so wide a gap too narrow, by a few tenths of an eV or, in the widest, by over 2 eV, so levels may lie further from one edge or both than is given, and one just inside the true gap may be missed."]}, "run_times": {"this_property": ["Our DFT code, r²SCAN single point (80 atoms, 3×3×3 k-mesh): 28 s on 4 vCPUs (Intel Xeon 6975P-C).", "Our DFT code, HSE06 single point (80 atoms, 2×2×2 k-mesh): 4.0 min on 16 vCPUs (Intel Xeon).", "Our DFT code, r²SCAN single point with band energies (80 atoms, 3×3×3 k-mesh, bands at 4 k-points): 29 s on 4 vCPUs (AMD EPYC).", "Our DFT code, r²SCAN DFPT Γ-point phonons, permittivity and Born charges with their ground state (80 atoms, 3×3×3 k-mesh, further k-points of its own for the field's response): 3.8 min on 16 vCPUs (AMD EPYC).", "pydefect, finite-size charge corrections, 12 runs: 2 s each on 4 vCPUs (Intel Xeon), summing to 24 s.", "Its runs, timed or not, include those on the perfect crystal, and the semilocal search for the defect's structures."]}}